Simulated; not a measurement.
{"series": "Ru(cyclo[C(C(CH3)2)CHCHC(CH3)CHCH])(chd)* → Ru(chd)* + cyclo[C(C(CH3)2)CHCHC(CH3)CHCH]* (chd is 1,3-cyclohexadiene, C6H8), on the clean faces of conductors", "what_changes": "the face", "about": "These values are gathered from the members' own records, and the series may have further members that aren't given here. A pair of members is compared in the methods that have both. The methods disagree on it if two put it in opposite orders, each by more than any stated margin, and it's otherwise too close to tell if one is within that margin. Signs are counted likewise. A percentage is null where the mean size is within the margin. Agreement between methods doesn't show that they're right.", "quantities": [{"quantity": "the reaction's energy, in eV", "methods_and_checks": ["Plane-wave PAW DFT. rev-vdW-DF2 made the structures and vibrations, from starts that learned potentials proposed, and r²SCAN+rVV10, optB88-vdW and RPBE are single points on those structures. optB88-vdW is close kin to rev-vdW-DF2, so their agreement shows little, and RPBE has no dispersion, so it binds large fragments too weakly. A star marks what is adsorbed. Each fragment is alone in its cell on a clean face, where a film that grows is crowded and rough. Energies are electronic, with no zero-point energy unless they say so. Against 9 binding energies of H, O and small molecules on Ru, Rh and Ir, derived from measurements, the mean absolute error was 0.33 eV (29% of the mean size) in rev-vdW-DF2, 0.49 (43%) in r²SCAN+rVV10, 0.33 (29%) in optB88-vdW and 0.29 (25%) in RPBE. In rev-vdW-DF2, all of them were too strong. RPBE's error is mostly that of NH₃ and two alkanes, which it binds too weakly or not at all. In rev-vdW-DF2, 7 differences between them of over 0.2 eV (0.61 on average) were 25% off, and 100% had the right sign. So rev-vdW-DF2 missed our pass mark (0.2 eV and 25%, with differences under 50% off and 85% right in sign). Trends between faces are barely tested. No measured case had a halogen, a precursor or a large ligand, or was on Mo or a compound. In all 26 whole reactions that were checked against tabulated enthalpies (of metal halides, carbonyls and RuO₄), all four methods put the way from the gaseous precursor to the film too far uphill, by a mean 1.6 to 1.9 eV a molecule (47% to 57% of the mean size). Their spread doesn't show this error, and how it's shared among the steps is unknown."], "members": [{"member": "Ru(0001)", "note": "Ru(cyclo[C(C(CH3)2)CHCHC(CH3)CHCH])(chd)* has a ring that lies on the slab, and holds its Ru by only one carbon, so it's well on the way to splitting.", "rev-vdW-DF2": -0.74, "r²SCAN+rVV10": -0.72, "optB88-vdW": -0.84, "RPBE": -1.44}, {"member": "Ru(10-11)", "note": "Ru(cyclo[C(C(CH3)2)CHCHC(CH3)CHCH])(chd)* has a ring that lies on the slab, and holds its Ru by only one carbon, so it's well on the way to splitting. Ru(chd)* has a ring that lies on the slab, and holds its Ru by only one carbon, so it's well on the way to splitting.", "rev-vdW-DF2": -0.41, "r²SCAN+rVV10": -0.37, "optB88-vdW": -0.47, "RPBE": -0.79}], "agreement": {"margin": 0.05, "all methods but RPBE": {"on_each_member's_sign": {"agree": 2, "disagree": 0}, "on_each_pair's_order": {"agree": 1, "disagree": 0}}, "all methods": {"on_each_member's_sign": {"agree": 2, "disagree": 0}, "on_each_pair's_order": {"agree": 1, "disagree": 0}}, "r²SCAN+rVV10 against rev-vdW-DF2": {"on_each_member's_sign": {"agree": 2, "disagree": 0}, "on_each_pair's_order": {"agree": 1, "disagree": 0}, "mean_difference": 0.03, "mean_absolute_difference_as_percent_of_the_mean_size": 5.2, "mean_absolute_difference_in_changes_between_members_as_percent_of_their_mean_size": 6.1}, "optB88-vdW against rev-vdW-DF2": {"on_each_member's_sign": {"agree": 2, "disagree": 0}, "on_each_pair's_order": {"agree": 1, "disagree": 0}, "mean_difference": -0.08, "mean_absolute_difference_as_percent_of_the_mean_size": 13.9, "mean_absolute_difference_in_changes_between_members_as_percent_of_their_mean_size": 12.1}, "RPBE against rev-vdW-DF2": {"on_each_member's_sign": {"agree": 2, "disagree": 0}, "on_each_pair's_order": {"agree": 1, "disagree": 0}, "mean_difference": -0.54, "mean_absolute_difference_as_percent_of_the_mean_size": 93.9, "mean_absolute_difference_in_changes_between_members_as_percent_of_their_mean_size": 97.0}}}, {"quantity": "the barrier, as the rise from the reactants to the highest of them, the top and the products, in eV", "methods_and_checks": ["Plane-wave PAW DFT. rev-vdW-DF2 made the structures and vibrations, from starts that learned potentials proposed, and r²SCAN+rVV10, optB88-vdW and RPBE are single points on those structures. optB88-vdW is close kin to rev-vdW-DF2, so their agreement shows little, and RPBE has no dispersion, so it binds large fragments too weakly. A star marks what is adsorbed. Each fragment is alone in its cell on a clean face, where a film that grows is crowded and rough. Energies are electronic, with no zero-point energy unless they say so. Against 15 barriers of small molecules on Ru, Rh, Ir and NiAl, derived from measurements (three are those of functionals that match molecular beams, one of them RPBE), the mean absolute error was 0.41 eV (46% of the mean size) in rev-vdW-DF2, 0.50 (55%) in r²SCAN+rVV10, 0.35 (39%) in optB88-vdW and 0.16 (18%) in RPBE. On average rev-vdW-DF2 put the 7 from the gas 0.56 eV (77%) too low, the 5 splittings on the surface 0.29 eV (31%) too low and the 3 recombinations 0.28 eV (22%) too high. In rev-vdW-DF2, 29 differences between them of over 0.2 eV (0.87 on average) were 58% off, and 86% had the right sign. So rev-vdW-DF2 missed our pass mark (0.2 eV and 25%, with differences under 50% off and 85% right in sign). RPBE met it. Trends between faces are barely tested. No measured case had a halogen, a precursor or a large ligand, or was on Mo or a silicide. In all 26 whole reactions that were checked against tabulated enthalpies (of metal halides, carbonyls and RuO₄), all four methods put the way from the gaseous precursor to the film too far uphill, by a mean 1.6 to 1.9 eV a molecule (47% to 57% of the mean size). Their spread doesn't show this error, and how it's shared among the steps is unknown."], "members": [{"member": "Ru(0001)", "note": "In DFT a rough band between a minimum of the reactants and one of the products showed no saddle above both, so the top is the highest minimum on it. Ru(cyclo[C(C(CH3)2)CHCHC(CH3)CHCH])(chd)* has a ring that lies on the slab, and holds its Ru by only one carbon, so it's well on the way to splitting. ", "rev-vdW-DF2": 0.24, "r²SCAN+rVV10": 0.35, "optB88-vdW": 0.14, "RPBE": 0.0}, {"member": "Ru(10-11)", "note": "Ru(cyclo[C(C(CH3)2)CHCHC(CH3)CHCH])(chd)* has a ring that lies on the slab, and holds its Ru by only one carbon, so it's well on the way to splitting. Ru(chd)* has a ring that lies on the slab, and holds its Ru by only one carbon, so it's well on the way to splitting. On a rigid slab the saddle has no imaginary mode, so its lowest one is left out of the rates. ", "rev-vdW-DF2": 0.65, "r²SCAN+rVV10": 0.65, "optB88-vdW": 0.63, "RPBE": 0.56}], "agreement": {"margin": 0.05, "all methods but RPBE": {"on_each_member's_sign": {"agree": 2, "disagree": 0}, "on_each_pair's_order": {"agree": 1, "disagree": 0}}, "all methods": {"on_each_member's_sign": {"agree": 1, "disagree": 0, "too_close_to_tell": 1}, "on_each_pair's_order": {"agree": 1, "disagree": 0}}, "r²SCAN+rVV10 against rev-vdW-DF2": {"on_each_member's_sign": {"agree": 2, "disagree": 0}, "on_each_pair's_order": {"agree": 1, "disagree": 0}, "mean_difference": 0.055, "mean_absolute_difference_as_percent_of_the_mean_size": 12.4, "mean_absolute_difference_in_changes_between_members_as_percent_of_their_mean_size": 26.8}, "optB88-vdW against rev-vdW-DF2": {"on_each_member's_sign": {"agree": 2, "disagree": 0}, "on_each_pair's_order": {"agree": 1, "disagree": 0}, "mean_difference": -0.06, "mean_absolute_difference_as_percent_of_the_mean_size": 13.5, "mean_absolute_difference_in_changes_between_members_as_percent_of_their_mean_size": 19.5}, "RPBE against rev-vdW-DF2": {"on_each_member's_sign": {"agree": 1, "disagree": 0, "too_close_to_tell": 1}, "on_each_pair's_order": {"agree": 1, "disagree": 0}, "mean_difference": -0.165, "mean_absolute_difference_as_percent_of_the_mean_size": 37.1, "mean_absolute_difference_in_changes_between_members_as_percent_of_their_mean_size": 36.6}}}]}